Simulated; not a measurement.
{"formula": "MoO2ICl", "space_group": "Cc", "property": "spin–orbit splittings at the band edges", "method": {"name": "r²SCAN with spin–orbit coupling", "program": "dft", "known_error": "In our tests on 11 semiconductors with no atom heavier than tellurium, r²SCAN's split-off energies were typically 5% under the measured ones (in Carrier and Wei, arXiv:cond-mat/0403409), while its gaps are usually too narrow, and its spin splittings have had only one test against measurement (Sakano et al., arXiv:1205.3005)."}, "notes": ["The bands, and so the gap, were made self-consistent with spin–orbit coupling, with no atom moved.", "Coordinates of k are in the reciprocal axes of the conventional cell.", "The remaining notes are on the crystal's structure and ground state.", "With spin–orbit coupling a gap in r²SCAN+rVV10 is usually too narrow, so it needn't be nearer the real one than the gap without."], "caution": "The crystal's structure or ground state is in some doubt; see the notes after the results.", "values": {"r²SCAN_gap_without_the_coupling_eV": 0.85, "r²SCAN_gap_with_the_coupling_eV": 0.72, "valence_top_at": "near k = (0.1, 0.01, −0.17)", "conduction_bottom_at": "near k = (0.11, 0.01, −0.23)", "valence_split_off_energy_eV": 0.27, "valence_spin_splitting_meV": 32, "conduction_spin_splitting_meV": 63}, "structure": {"cell": {"a": 15.776, "b": 4.03, "c": 7.332, "beta": 103.43}, "sites": [["Mo", "4a", 0, 0.0928, 0], ["O", "4a", 0.0011, -0.0002, 0.7504], ["O", "4a", 0.0016, 0.4854, 0.5007], ["I", "4a", 0.1745, -0.0061, 0.5869], ["Cl", "4a", 0.3504, 0.4987, 0.9249]], "relaxed_in": "r²SCAN+rVV10", "starting_structure": "a calculated one from the Open Quantum Materials Database"}, "ground_state": {"method": "r²SCAN+rVV10", "program": "dft", "energy_above_hull_meV_per_atom": 22, "magnetic_order": "none"}, "notes_on_the_results": {"notes": ["Without the coupling, the valence edge at Γ has three levels within 278 meV. With it, the second pair of levels there lies 96 meV lower than the first, and the third 416 meV lower. That fits one threefold level which the crystal field has split, with a split-off energy of 275 meV, though the levels' orbitals weren't examined.", "Without the coupling, the conduction edge isn't a threefold level that lies clear of the other bands, so it gets no split-off energy.", "Spins at the valence edge: the band's two branches lie 32 meV apart. The edge lies 0.146 Å⁻¹ from Γ, where time reversal makes them meet, and 43 meV higher than the band there. That is more than the splitting, so the edge has been moved by something else, and no linear coefficient describes it. Close to Γ the band's branches part by 2αk, with α of 0.10 eV Å roughly along [0 0 1] and next to nothing across it, which doesn't count as the edge's.", "Spins at the conduction edge: the band's two branches lie 63 meV apart. The edge lies 0.194 Å⁻¹ from Γ, where time reversal makes them meet, and 183 meV lower than the band there. That is more than the splitting, so the edge has been moved by something else, and no linear coefficient describes it. Close to Γ the band's branches part by 2αk, with α of 0.11 eV Å across [3 0 1] and next to nothing along it, which doesn't count as the edge's.", "The remaining notes are on the crystal's structure and ground state.", "At its size, the gap in r²SCAN+rVV10 is typically 20 to 40% too narrow, by our tests, and can be under half the real one."]}, "run_times": {"this_property": ["r²SCAN single point, 2 runs (10 atoms): 15 s (48 k-points) and 38 s (200 k-points) on 4 vCPUs (Intel Xeon).", "r²SCAN single point with band energies (10 atoms, 120 k-points, bands at 197 k-points): 22 s on 16 vCPUs (Intel Xeon).", "r²SCAN single point with band energies, 2 runs (10 atoms, 120 k-points): 35 s (bands at 41 k-points) and 50 s (bands at 53 k-points) on 4 vCPUs (Intel Xeon).", "r²SCAN+SOC single point with band energies (10 atoms, 80 k-points, with a search for the band edges over many further k-points): 80 s on 16 vCPUs (Intel Xeon).", "Together these used 36 vCPU-minutes."]}}